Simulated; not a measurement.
{"formula": "LiPb2InBr6", "space_group": "R3", "property": "refractive index and optical absorption", "method": {"name": "r²SCAN+rVV10 by independent particles, moved to HSE06's gap, without excitons, local fields, phonons or spin–orbit coupling", "program": "dft", "known_error": "In our tests on 54 crystals with direct gaps over 1.2 eV, it missed the refractive index measured below the gap by 3% on average, while Abbe numbers were about a quarter too high, and absorption near the edge was often only half the measured."}, "notes": ["If p, d or f levels of Pb form a band edge, spin–orbit coupling mixes them, which can brighten a weak or forbidden transition, though not one that parity forbids.", "The onsets share the error of HSE06's gap. In our tests on 56 compounds of Tl, Pb or Bi, HSE06 without spin–orbit coupling missed the measured gap by 0.5 eV on average, and was usually too wide.", "If this is a halide perovskite, its gap with the coupling is far too narrow: in our tests by 0.5 eV with germanium, and in static cubic cells by 1.1 to 2.1 with tin and 1.5 with lead.", "Coordinates of k are in the reciprocal axes of the conventional cell.", "The remaining notes are on the crystal's structure and ground state.", "Without spin–orbit coupling, the gap in r²SCAN+rVV10 of a halide of Tl or Pb is typically about 10% too narrow.", "With spin–orbit coupling a gap in r²SCAN+rVV10 is usually too narrow, so it needn't be nearer the real one than the gap without."], "caution": "Some of these results are doubtful; see the notes after them.", "structure": {"cell": {"a": 7.477, "c": 20.636}, "sites": [["Li", "3a", 0, 0, 0], ["Pb", "3a", 0, 0, 0.1912], ["Pb", "3a", 0, 0, 0.6763], ["In", "3a", 0, 0, 0.4855], ["Br", "9b", 0.0256, 0.3551, 0.5951], ["Br", "9b", 0.0553, 0.693, 0.7524]], "relaxed_in": "r²SCAN+rVV10", "starting_structure": "a calculated one from the Alexandria database"}, "values": {"refractive_index_at_long_wavelengths": 2.17, "electronic_permittivity": 4.71, "refractive_index_at_589_nm": 2.3, "birefringence_at_long_wavelengths": 0.008, "birefringence_at_589_nm": 0.002, "abbe_number": 11, "onset_of_direct_absorption_at_1_per_μm_eV": 3.15, "onset_above_band_gap_eV": 0.24, "onset_of_direct_absorption_at_10_per_μm_eV": 3.81, "direct_absorption_at_589_nm_per_μm": 0, "efficiency_of_an_ideal_solar_cell_0.5_μm_thick_by_direct_absorption_percent": 2.8}, "ground_state": {"method": "r²SCAN+rVV10", "program": "dft", "energy_above_hull_meV_per_atom": 72, "magnetic_order": "none"}, "notes_on_the_results": {"notes": ["Every transition is moved up by 0.42 eV, which makes the least direct gap 3.15 eV, as in HSE06. The band gap in HSE06 is 2.92 eV, and without phonons nothing is absorbed between the two.", "The transition across r²SCAN+rVV10's least direct gap, at the zone-boundary point k = (0, 0.5, 1), is weak: its Kane energy 2|p|²/m is 0.38 eV, as a mean over polarisations (0.00 across c and 1.1 along c). The first transition at that point whose mean Kane energy is 1 eV or more lies 0.94 eV higher.", "The polarisations' onsets lie close together: their spread, from where one reaches 1 per μm to where all do, is 0.01 eV.", "Up to 10 eV, the mean ε₂, smoothed by 0.1 eV, has a peak of 9.5 at 5.2 eV.", "Sunlight (AM1.5G) offers 2.3 mA/cm² above the band gap of 2.92 eV, of which a film 500 nm thick on a mirror, with no reflection at its front, absorbs 1.2 by direct transitions. With only the radiative loss of a perfect absorber with that gap, a film's efficiency would be 2.8%.", "Spin–orbit coupling, which is left out, narrows the least direct gap by 0.88 eV, and may move the onsets by as much. The Abbe number would be lower, with the edge so near to blue light. A solar cell's efficiency could be far from this one."]}, "run_times": {"this_property": ["HSE06 single point with band energies (10 atoms, 3×3×3 k-mesh, bands at 5 k-points): 22 s on 16 vCPUs (Intel Xeon).", "r²SCAN+rVV10 single point with independent-particle optics (10 atoms, 4×4×4 k-mesh, 101 bands, k·p interpolation between the k-points): 89 s on 4 vCPUs (Intel Xeon).", "r²SCAN+rVV10 single point with independent-particle optics (10 atoms, 4×4×4 k-mesh, 1 k-point for the optics, 24 empty bands): 63 s on 4 vCPUs (Intel Xeon).", "Together these used 16 vCPU-minutes."]}}